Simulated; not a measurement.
{"formula": "TaCr2", "space_group": "P6_3/mmc", "property": "surface energy and work function", "of": {"face": "(1 0 -1 1)", "terminations": ["half a plane of Ta, with 2 Cr at 0.55 Å beneath it as cut", "half a plane of Ta, with TaCr at 0.65 Å beneath it as cut"]}, "method": {"name": "r²SCAN on a slab", "program": "dft", "known_error": "In our r²SCAN tests, work functions were 0.2 eV too low on average and up to 0.7 (37 faces of 16 crystals), and five elements' mean surface energies within 21% of measurement; compounds' are untested."}, "notes": ["The slab has no spin, so any moment that Cr would take up at the face is left out.", "The surface stress is rough: in our test on one face of a metal, it went from 0.8 to 1.9 N/m with the mesh and the thickness.", "The cut leaves half of one plane on each side, and a face that ends in a whole plane can have very different values.", "The slab's two sides differ, so its energy and stress are their means, and any pair of numbers is in the order of the terminations.", "The slab is bare and stoichiometric. A learned potential (PET-OMat) chose its cut and starting positions, from which r²SCAN relaxed it, with its middle held. A reconstruction may have been missed, and no other thickness was tried.", "The values leave out spin–orbit coupling.", "The remaining notes are on the crystal's structure and ground state.", "A real form can lie above another if it is made at high pressure or temperature. DFT can also misrank two forms, as r²SCAN puts rutile above anatase, and hcp Co above bcc.", "r²SCAN puts the magnetic metals Cr, Fe and Co too low in energy beside many of their compounds, so one that has been made can seem unstable, most of all where that element is among its competing phases."], "caution": "The crystal's structure or ground state is in some doubt; see the notes after the results.", "values": {"mean_surface_energy_J_per_m2": 3.66, "work_function_eV": [4.44, 4.1], "mean_tensile_surface_stress_averaged_over_directions_N_per_m": 3.4, "outer_atoms_move_out_from_slab_middle_A": [{"Ta": -0.24}, {"Ta": -0.24}]}, "structure": {"cell": {"a": 4.868, "c": 7.996}, "sites": [["Ta", "4f", "1/3", "2/3", 0.06], ["Cr", "2a", 0, 0, 0], ["Cr", "6h", 0.8302, 0.6604, 0.25]], "relaxed_in": "r²SCAN", "starting_structure": "a measured one from the Crystallography Open Database", "slab": {"atoms": 72, "thickness_A": 11.2, "surface_cell": {"a": 4.87, "b": 18.08, "gamma": 90.0}}}, "ground_state": {"method": "r²SCAN", "program": "dft", "energy_above_hull_meV_per_atom": 72, "magnetic_order": "none"}, "notes_on_the_results": {"notes": ["Relaxing forms new Cr–Cr bonds of 1.84 Å in place of severed ones.", "The cut breaks 43.2 Ta–Cr (2.84 to 2.87 Å), 15.9 Cr–Cr (2.39 to 2.48 Å) and 6.8 Ta–Ta (2.97 to 3.04 Å) bonds per nm², for the two new faces together.", "Another cut of this face gives 3.65 J/m², as the mean of its two sides.", "Another cut of this face gives 3.57 J/m².", "The remaining notes are on the crystal's structure and ground state.", "Another structure of this formula, one from the Materials Project in space group Fd-3m, lies 12 meV per atom below the crystal."]}, "run_times": {"this_property": ["The learned potential PET-OMat, first guess at the structure, which DFT may not use (12 atoms): 10 s on 4 vCPUs (AMD EPYC).", "The learned potential PET-OMat, screening and relaxations of candidate slabs, 4 runs (at most 112 atoms): from 54 s (1 face) to 3.6 min (12 faces) on 16 vCPUs (AMD EPYC), summing to 6.6 min.", "r²SCAN relaxation in a fixed cell, 6 runs (cell with vacuum): from 32 s (24 atoms, 64 k-points, 6 steps) to 6.6 min (72 atoms, 16 k-points, 9 steps) on 16 vCPUs (AMD EPYC), summing to 20 min.", "r²SCAN single point, 12 runs: from 11 s (12 atoms, 1,296 k-points) to 3.5 min (72 atoms, 36 k-points, cell with vacuum) on 16 vCPUs (AMD EPYC), summing to 19 min.", "Together these used 12 vCPU-hours.", "These runs were for 6 cuts of its faces together."]}}